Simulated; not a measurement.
{"material": "amorphous SiO₂/largely crystalline HfO₂ with an oxide layer of 50% B and 50% Sr", "family": "dipole layers between amorphous silica and largely crystalline hafnia", "design": {"dopant": "B", "codopant": "Sr", "share": 50}, "added_cations_1e14_per_cm2": {"B": 3.63, "Sr": 3.63}, "method": "Learned potentials made this structure. NEP89 quenched the two films, and PET-MAD relaxed them, and then, with every mass set to 25 u, melted the middle of the stack at 5000 K, held it at 3200 K for 4.5 ps, cooled it to 1400 K in 9 ps and then to 100 K, and relaxed it. r²SCAN at 500 eV (PAW, Γ point, dipole correction) then relaxed it for up to 12 steps, towards 0.12 eV/Å. Atoms tagged 0 stayed where the potentials put them, and those tagged 2 moved as one body. The undoped stacks' and crystalline oxides' values were calculated beforehand in the DFT code, with the same PAW files. A threshold shift is the vacuum step of a blank, which is the same stack with a layer of HfO₂, less this stack's.", "check_against_measurements": "This method missed its check: for six elements, differences between mean shifts were 0.32 V off, where 0.25 was allowed and predicting no change gives 0.44. That supports a large change's direction, and not its size. The other quantities are unchecked. No measured shift was compared for B. Measured with Sr alone, in other stacks: the most negative of five caps of unknown dose (Kirsch et al., Applied Physics Letters, 2008), whose shifts were 0.25 to 0.6 V in size (Sivasubramani et al., VLSI Symposium 2007).", "limits": "There is no silicon channel, gate metal or fixed charge, and the layer was put at the interface by hand. The potentials have no explicit long-range electrostatics. PET-MAD's energies favour large dipoles more than r²SCAN's do, so it probably exaggerates differences between layers. The slab's free faces can set its gap. The melt's height is fixed by an assumed volume for each oxide, which the added thickness mostly repeats.", "note": "This is one small glass. Its step scatters from glass to glass by 0.6 to 1.2 V, depending on the layer, so only the mean of many is a prediction. A state's shares are as the DFT code divides it among the atoms, and another division would give other shares.", "zero_of_the_shifts": "The blank only adds HfO₂ to HfO₂, which should shift nothing, yet its vacuum step lies 0.26 ± 0.05 V from that of the stack with no layer, for an unknown cause. So the zero of these shifts is unsure by about that much, and those from the blank were mostly more negative than the measured ones.", "threshold_shift_of_all_cells_V": {"mean": -0.779, "standard_error": 0.09, "cells": 127, "mean_from_the_stack_with_no_layer": -0.516}, "r2SCAN": {"vacuum_step_hafnia_less_silica_eV": -1.516, "slab_gap_eV": 3.888, "highest_filled_state_shares": {"O": 0.94, "Si": 0.0, "Hf": 0.01, "B": 0.03, "Sr": 0.01}, "lowest_empty_state_shares": {"O": 0.43, "Si": 0.0, "Hf": 0.56, "B": 0.0, "Sr": 0.01}, "threshold_shift_V": -0.161, "largest_force_left_eV_per_angstrom": 0.101, "dopants": {"B": {"effective_coordination_number": 2.9, "oxygen_bond_angstrom": 1.37, "share_of_its_oxygens_on_Si": 0.27, "share_of_its_oxygens_on_Hf": 0.45}, "Sr": {"effective_coordination_number": 5.42, "oxygen_bond_angstrom": 2.521, "share_of_its_oxygens_on_Si": 0.39, "share_of_its_oxygens_on_Hf": 0.44}}, "Si_O_Si_bridges": 44, "oxygens_on_one_Si": 8, "O_O_bonds": 0}, "structure_from_the_learned_potentials": {"cell_angstrom": [10.5, 10.5, 29.0], "elements": "O O O O Si O O Si Si Si O O Si O O O O Si Si O O O O O Si Si O Si O O O O O Si Si Si O Si Si Si Si O O O O O O Si O O O O O O O O O O Si Si Si O O Si O O Si O O O Si O O O Hf O O Hf O O O Hf O O Hf O Hf Hf O O O O Hf Hf Hf O O O Hf Hf O O O O O O O Hf Hf Hf Hf O O Hf Hf O O O O Hf O O Hf Hf O Hf O Hf O O O Hf O O O O O O Hf O O O O O O O B B O O B O Sr Sr Sr Sr O O O O B O", "tags": "010010111110011101101110100110101000000001110010011010100001000001101110212112121222212221121112211222222211111112221111121121121212121222221211111111111111111111", "positions_angstrom": [[6.782, 2.084, 7.492], [9.34, 8.303, 10.645], [2.41, 1.189, 8.289], [6.141, 0.869, 5.252], [1.086, 6.375, 11.949], [6.708, 7.78, 6.521], [5.139, 6.941, 12.163], [9.166, 1.116, 11.932], [10.409, 5.155, 9.757], [8.977, 7.531, 14.779], [2.312, 3.24, 12.153], [4.824, 8.987, 5.373], [7.979, 6.825, 6.939], [4.712, 4.55, 12.618], [4.938, 8.818, 10.25], [0.873, 6.307, 10.323], [10.348, 5.186, 8.174], [2.419, 0.458, 9.736], [8.474, 7.194, 9.851], [9.706, 1.882, 7.895], [1.34, 1.279, 10.598], [8.781, 7.774, 13.171], [8.902, 5.645, 10.198], [5.014, 4.557, 7.689], [5.155, 10.335, 10.842], [10.426, 5.354, 6.559], [1.465, 5.712, 6.107], [1.002, 2.657, 11.353], [2.079, 9.412, 9.364], [2.702, 5.34, 8.384], [0.378, 3.705, 10.288], [10.083, 3.88, 6.002], [10.338, 2.236, 12.397], [9.359, 0.531, 8.729], [7.016, 2.098, 5.879], [4.957, 0.007, 5.98], [5.346, 5.989, 5.431], [6.513, 0.741, 8.349], [1.21, 9.049, 8.012], [5.143, 7.518, 6.04], [9.977, 2.309, 6.348], [7.002, 7.301, 10.434], [9.687, 10.161, 12.497], [0.17, 5.366, 12.729], [9.336, 6.486, 6.063], [7.905, 10.429, 8.368], [3.709, 0.552, 10.669], [2.366, 6.455, 7.258], [0.948, 1.643, 6.013], [5.629, 10.265, 12.346], [6.071, 0.825, 9.896], [7.331, 5.355, 7.128], [0.812, 7.954, 12.358], [8.602, 1.874, 5.539], [3.825, 3.932, 10.25], [1.222, 7.476, 7.803], [6.362, 3.542, 5.479], [3.753, 7.246, 6.904], [2.174, 0.802, 6.693], [5.426, 7.338, 10.594], [5.979, 4.816, 6.409], [10.334, 9.829, 8.288], [5.356, 10.391, 7.578], [4.13, 4.898, 9.006], [1.809, 9.721, 6.665], [2.67, 5.892, 12.011], [3.32, 4.44, 11.737], [3.577, 0.885, 5.873], [9.214, 0.966, 10.296], [4.797, 6.226, 9.645], [9.805, 8.582, 12.178], [8.545, 7.534, 8.258], [7.659, 5.573, 21.921], [3.947, 4.488, 18.462], [2.407, 6.692, 22.218], [2.307, 6.868, 20.084], [0.629, 9.661, 17.96], [9.409, 1.44, 22.219], [9.429, 9.483, 19.898], [7.656, 8.099, 21.729], [1.174, 4.457, 18.456], [4.157, 4.108, 23.318], [4.149, 2.852, 21.735], [5.907, 8.065, 23.681], [2.406, 1.443, 22.219], [7.418, 6.879, 18.063], [5.909, 6.691, 22.213], [4.156, 9.358, 23.316], [2.41, 5.258, 23.748], [4.163, 1.73, 18.043], [6.394, 9.989, 16.441], [0.654, 8.098, 21.732], [7.741, 8.106, 19.549], [1.342, 8.728, 16.267], [4.334, 2.958, 19.665], [5.91, 5.257, 23.741], [0.655, 2.849, 21.737], [4.053, 9.769, 18.062], [5.777, 0.445, 18.146], [5.908, 1.441, 22.218], [9.408, 2.813, 23.689], [2.405, 8.065, 23.687], [5.907, 0.005, 23.744], [2.408, 0.007, 23.745], [4.157, 0.326, 21.926], [7.657, 2.849, 21.734], [9.326, 4.104, 19.678], [2.545, 5.88, 18.402], [7.628, 3.045, 19.516], [0.468, 3.032, 19.644], [4.299, 8.405, 19.577], [3.045, 8.826, 15.18], [0.543, 1.643, 18.163], [0.657, 9.354, 23.316], [7.658, 9.353, 23.314], [9.408, 0.004, 23.746], [4.197, 7.063, 18.114], [2.361, 9.504, 19.831], [5.899, 6.987, 20.108], [9.42, 0.39, 18.492], [9.533, 6.982, 19.959], [7.658, 0.324, 21.927], [2.419, 0.517, 18.385], [5.923, 5.534, 18.27], [9.406, 8.062, 23.684], [0.627, 8.31, 19.63], [8.35, 9.278, 17.594], [7.659, 4.107, 23.314], [5.881, 1.622, 20.015], [9.406, 5.256, 23.743], [6.641, 3.829, 14.725], [0.658, 4.106, 23.321], [2.428, 1.936, 20.012], [5.906, 2.816, 23.686], [2.21, 0.182, 16.269], [0.658, 0.322, 21.926], [0.659, 5.571, 21.928], [2.406, 2.816, 23.691], [9.409, 6.69, 22.214], [4.149, 8.101, 21.732], [9.369, 1.629, 20.116], [4.156, 5.575, 21.926], [10.297, 8.409, 15.202], [5.949, 4.19, 19.942], [7.682, 1.402, 18.129], [1.187, 7.211, 17.612], [7.502, 9.209, 16.506], [5.25, 5.803, 12.945], [5.537, 5.345, 16.304], [7.894, 1.773, 12.615], [3.244, 10.229, 15.398], [7.375, 4.165, 17.899], [9.377, 5.518, 17.646], [5.671, 1.915, 13.575], [8.823, 4.171, 13.485], [5.42, 8.719, 14.222], [5.901, 6.002, 14.102], [4.224, 0.409, 14.866], [6.124, 9.455, 19.467], [9.007, 6.025, 15.249], [6.058, 4.958, 15.132], [7.703, 8.386, 15.42]]}, "structure_after_r2SCAN": {"cell_angstrom": [10.5, 10.5, 29.0], "elements": "O O O O Si O O Si Si Si O O Si O O O O Si Si O O O O O Si Si O Si O O O O O Si Si Si O Si Si Si Si O O O O O O Si O O O O O O O O O O Si Si Si O O Si O O Si O O O Si O O O Hf O O Hf O O O Hf O O Hf O Hf Hf O O O O Hf Hf Hf O O O Hf Hf O O O O O O O Hf Hf Hf Hf O O Hf Hf O O O O Hf O O Hf Hf O Hf O Hf O O O Hf O O O O O O Hf O O O O O O O B B O O B O Sr Sr Sr Sr O O O O B O", "tags": "010010111110011101101110100110101000000001110010011010100001000001101110212112121222212221121112211222222211111112221111121121121212121222221211111111111111111111", "positions_angstrom": [[6.782, 2.084, 7.492], [9.371, 8.277, 10.649], [2.41, 1.189, 8.289], [6.141, 0.869, 5.252], [1.161, 6.359, 11.915], [6.708, 7.78, 6.521], [5.201, 6.917, 12.181], [9.226, 1.08, 11.933], [10.434, 5.138, 9.755], [9.213, 7.431, 14.789], [2.356, 3.225, 12.15], [4.824, 8.987, 5.373], [7.979, 6.825, 6.939], [4.754, 4.531, 12.622], [4.972, 8.8, 10.25], [0.914, 6.285, 10.3], [10.348, 5.186, 8.174], [2.441, 0.442, 9.73], [8.498, 7.177, 9.851], [9.706, 1.882, 7.895], [1.374, 1.263, 10.599], [8.923, 7.721, 13.199], [8.936, 5.633, 10.206], [5.014, 4.557, 7.689], [5.182, 10.315, 10.84], [10.426, 5.354, 6.559], [1.465, 5.712, 6.107], [1.046, 2.644, 11.344], [2.089, 9.402, 9.357], [2.702, 5.34, 8.384], [0.42, 3.687, 10.275], [10.083, 3.88, 6.002], [10.393, 2.21, 12.392], [9.359, 0.531, 8.729], [7.016, 2.098, 5.879], [4.957, 0.007, 5.98], [5.346, 5.989, 5.431], [6.513, 0.741, 8.349], [1.21, 9.049, 8.012], [5.143, 7.518, 6.04], [9.977, 2.309, 6.348], [7.026, 7.27, 10.438], [9.762, 10.127, 12.486], [0.267, 5.348, 12.716], [9.336, 6.486, 6.063], [7.905, 10.429, 8.368], [3.731, 0.52, 10.665], [2.366, 6.455, 7.258], [0.948, 1.643, 6.013], [5.68, 10.248, 12.336], [6.079, 0.828, 9.897], [7.331, 5.355, 7.128], [0.904, 7.942, 12.308], [8.602, 1.874, 5.539], [3.857, 3.907, 10.237], [1.222, 7.476, 7.803], [6.362, 3.542, 5.479], [3.753, 7.246, 6.904], [2.174, 0.802, 6.693], [5.452, 7.318, 10.605], [5.979, 4.816, 6.409], [10.334, 9.829, 8.288], [5.356, 10.391, 7.578], [4.13, 4.898, 9.006], [1.809, 9.721, 6.665], [2.74, 5.877, 11.962], [3.371, 4.414, 11.727], [3.577, 0.885, 5.873], [9.241, 0.956, 10.299], [4.8, 6.22, 9.654], [9.889, 8.549, 12.164], [8.545, 7.534, 8.258], [7.947, 5.44, 21.949], [4.219, 4.386, 18.556], [2.695, 6.559, 22.246], [2.595, 6.727, 20.097], [0.896, 9.532, 17.992], [9.697, 1.307, 22.247], [9.707, 9.357, 19.936], [7.945, 7.966, 21.757], [1.462, 4.349, 18.512], [4.445, 3.975, 23.346], [4.437, 2.718, 21.763], [6.196, 7.931, 23.709], [2.695, 1.31, 22.247], [7.7, 6.741, 18.097], [6.197, 6.557, 22.241], [4.444, 9.224, 23.344], [2.698, 5.125, 23.776], [4.444, 1.618, 18.074], [6.658, 9.858, 16.492], [0.942, 7.965, 21.76], [8.02, 7.974, 19.58], [1.579, 8.623, 16.283], [4.616, 2.829, 19.702], [6.198, 5.123, 23.769], [0.943, 2.716, 21.765], [4.326, 9.653, 18.111], [6.051, 0.323, 18.188], [6.196, 1.308, 22.246], [9.696, 2.68, 23.717], [2.693, 7.932, 23.715], [6.195, -0.128, 23.772], [2.696, -0.126, 23.773], [4.445, 0.193, 21.954], [7.945, 2.715, 21.762], [9.605, 3.974, 19.691], [2.83, 5.776, 18.393], [7.915, 2.913, 19.533], [0.751, 2.908, 19.67], [4.58, 8.27, 19.61], [3.309, 8.732, 15.236], [0.814, 1.525, 18.187], [0.945, 9.221, 23.344], [7.946, 9.22, 23.342], [9.696, -0.13, 23.774], [4.484, 6.956, 18.142], [2.625, 9.377, 19.864], [6.181, 6.855, 20.137], [9.697, 0.26, 18.526], [9.819, 6.853, 19.978], [7.946, 0.191, 21.955], [2.696, 0.392, 18.423], [6.204, 5.393, 18.298], [9.695, 7.929, 23.712], [0.903, 8.182, 19.66], [8.625, 9.139, 17.634], [7.947, 3.974, 23.342], [6.162, 1.487, 20.048], [9.695, 5.123, 23.771], [6.762, 3.826, 14.646], [0.946, 3.972, 23.349], [2.709, 1.808, 20.043], [6.195, 2.683, 23.714], [2.459, 0.082, 16.313], [0.946, 0.189, 21.954], [0.948, 5.438, 21.956], [2.694, 2.682, 23.719], [9.698, 6.557, 22.242], [4.437, 7.968, 21.76], [9.656, 1.5, 20.143], [4.445, 5.442, 21.954], [10.546, 8.302, 15.192], [6.25, 4.051, 19.964], [7.96, 1.266, 18.153], [1.459, 7.095, 17.602], [7.762, 9.073, 16.557], [5.281, 5.784, 12.969], [5.714, 5.221, 16.357], [7.963, 1.721, 12.642], [3.501, 10.135, 15.456], [7.658, 4.029, 17.901], [9.668, 5.402, 17.664], [5.748, 1.902, 13.548], [8.953, 4.108, 13.515], [5.679, 8.691, 14.233], [5.886, 5.983, 14.156], [4.48, 0.332, 14.938], [6.408, 9.32, 19.493], [9.262, 5.921, 15.252], [6.158, 4.912, 15.131], [7.948, 8.251, 15.473]]}, "run_times": ["melt and quench of 2 cells with the learned potential PET-MAD, 64 runs (162 atoms): 2,868 to 6,389 s each on 4 vCPUs (AMD EPYC).", "r²SCAN relaxation, 128 runs (162 atoms): 114 to 1,656 s each on 16 vCPUs (AMD EPYC, Intel Xeon).", "HSE06 single point, 4 runs (162 atoms): 556 to 766 s each on 16 vCPUs (AMD EPYC, Intel Xeon)."]}